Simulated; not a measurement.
{"formula": "C4H8AgFN8", "space_group": "P-1", "property": "electric field gradients and quadrupole couplings", "method": {"name": "r²SCAN+rVV10", "program": "dft", "known_error": "In our tests on 74 crystals, 83 quadrupole couplings of various elements lay typically 10% from the measured ones, and within 25% four times in five, though small ones can be far off."}, "notes": ["The gradients are for atoms at rest. Vzz is the tensor's principal value of largest size. A coupling is the size of eQVzz/h, for the isotope's tabulated quadrupole moment Q (Stone, IAEA, INDC(NDS)-0833, 2021). A site's number counts its element's sites in the structure's order.", "Our tests had no ²H, and no ¹⁴N in a molecule. Where water or a CH₃, NH₃ or NH₄ group turns, a measured coupling is an average, and can be far smaller.", "The remaining notes are on the crystal's structure and ground state.", "r²SCAN+rVV10 puts Cu's and Ag's filled d levels too high, so such a compound's gap is typically 0.6 to 1.1 eV too narrow, and can close."], "caution": "Some of these results are doubtful; see the notes after them.", "structure": {"cell": {"a": 6.048, "b": 7.525, "c": 9.582, "alpha": 94.02, "beta": 95.78, "gamma": 98.25}, "sites": [["Ag", "2i", 0.1398, 0.3678, 0.4196], ["C", "2i", 0.1464, 0.8728, 0.3217], ["C", "2i", 0.2977, 0.5191, 0.7519], ["C", "2i", 0.3712, 0.3643, 0.1158], ["C", "2i", 0.395, 0.7827, 0.4872], ["N", "2i", 0.0314, 0.0443, 0.7024], ["N", "2i", 0.1216, 0.5245, 0.6898], ["N", "2i", 0.1612, 0.3916, 0.0753], ["N", "2i", 0.2059, 0.8396, 0.4565], ["N", "2i", 0.2574, 0.8242, 0.2158], ["N", "2i", 0.431, 0.2057, 0.0829], ["N", "2i", 0.4359, 0.2659, 0.4744], ["N", "2i", 0.4891, 0.4958, 0.8119], ["H", "2i", 0.0392, 0.2796, 0.0578], ["H", "2i", 0.0766, 0.0012, 0.7994], ["H", "2i", 0.1012, -0.004, 0.6183], ["H", "2i", 0.1119, 0.4995, 0.1251], ["H", "2i", 0.2143, 0.8566, 0.1154], ["H", "2i", 0.3174, 0.1059, 0.0264], ["H", "2i", 0.3791, 0.7452, 0.2307], ["H", "2i", 0.4049, 0.8157, 0.9047], ["F", "2i", 0.1658, 0.9015, 0.9437]], "relaxed_in": "r²SCAN+rVV10", "starting_structure": "a measured one from the Crystallography Open Database"}, "values": {"sites": {"Ag": {"Vzz_1e21_V_per_m2": -20.8, "asymmetry": 0.17}, "C1": {"Vzz_1e21_V_per_m2": 2.6, "asymmetry": 0.26}, "C2": {"Vzz_1e21_V_per_m2": -3.21, "asymmetry": 0.17}, "C3": {"Vzz_1e21_V_per_m2": 2.8, "asymmetry": 0.27}, "C4": {"Vzz_1e21_V_per_m2": -3.0, "asymmetry": 0.12}, "N1": {"Vzz_1e21_V_per_m2": -6.73, "asymmetry": 0.49, "Vzz_axis": "at 85° to the line to its nearest atom, an H", "isotope": "14N", "quadrupole_coupling_size_MHz": 3.33, "highest_NQR_line_MHz": 2.9}, "N2": {"Vzz_1e21_V_per_m2": 2.01, "asymmetry": 0.85, "Vzz_axis": "at 88° to its shortest bond (to C)", "isotope": "14N", "quadrupole_coupling_size_MHz": 0.994, "highest_NQR_line_MHz": 0.957}, "N3": {"Vzz_1e21_V_per_m2": -7.04, "asymmetry": 0.44, "Vzz_axis": "at 77° to the line to its nearest atom, an H", "isotope": "14N", "quadrupole_coupling_size_MHz": 3.48, "highest_NQR_line_MHz": 3.0}, "N4": {"Vzz_1e21_V_per_m2": 7.51, "asymmetry": 0.21, "Vzz_axis": "at 29° to its shortest bond (to C)", "isotope": "14N", "quadrupole_coupling_size_MHz": 3.71, "highest_NQR_line_MHz": 2.97}, "N5": {"Vzz_1e21_V_per_m2": -7.27, "asymmetry": 0.43, "Vzz_axis": "at 89° to the line to its nearest atom, an H", "isotope": "14N", "quadrupole_coupling_size_MHz": 3.59, "highest_NQR_line_MHz": 3.08}, "N6": {"Vzz_1e21_V_per_m2": -6.58, "asymmetry": 0.5, "Vzz_axis": "at 86° to the line to its nearest atom, an H", "isotope": "14N", "quadrupole_coupling_size_MHz": 3.25, "highest_NQR_line_MHz": 2.85}, "N7": {"Vzz_1e21_V_per_m2": 2.39, "asymmetry": 0.53, "Vzz_axis": "at 88° to its shortest bond (to C)", "isotope": "14N", "quadrupole_coupling_size_MHz": 1.18, "highest_NQR_line_MHz": 1.04}, "N8": {"Vzz_1e21_V_per_m2": 7.38, "asymmetry": 0.08, "Vzz_axis": "at 29° to its shortest bond (to C)", "isotope": "14N", "quadrupole_coupling_size_MHz": 3.65, "highest_NQR_line_MHz": 2.81}, "H1": {"Vzz_1e21_V_per_m2": 2.76, "asymmetry": 0.2, "isotope": "2H", "quadrupole_coupling_size_MHz": 0.191, "highest_NQR_line_MHz": 0.153}, "H2": {"Vzz_1e21_V_per_m2": 2.75, "asymmetry": 0.2, "isotope": "2H", "quadrupole_coupling_size_MHz": 0.19, "highest_NQR_line_MHz": 0.152}, "H3": {"Vzz_1e21_V_per_m2": 3.28, "asymmetry": 0.19, "isotope": "2H", "quadrupole_coupling_size_MHz": 0.226, "highest_NQR_line_MHz": 0.18}, "H4": {"Vzz_1e21_V_per_m2": 3.6, "asymmetry": 0.15, "isotope": "2H", "quadrupole_coupling_size_MHz": 0.248, "highest_NQR_line_MHz": 0.196}, "H5": {"Vzz_1e21_V_per_m2": 2.8, "asymmetry": 0.19, "isotope": "2H", "quadrupole_coupling_size_MHz": 0.194, "highest_NQR_line_MHz": 0.155}, "H6": {"Vzz_1e21_V_per_m2": 2.92, "asymmetry": 0.19, "isotope": "2H", "quadrupole_coupling_size_MHz": 0.202, "highest_NQR_line_MHz": 0.161}, "H7": {"Vzz_1e21_V_per_m2": 3.3, "asymmetry": 0.19, "isotope": "2H", "quadrupole_coupling_size_MHz": 0.228, "highest_NQR_line_MHz": 0.182}, "H8": {"Vzz_1e21_V_per_m2": 2.9, "asymmetry": 0.19, "isotope": "2H", "quadrupole_coupling_size_MHz": 0.2, "highest_NQR_line_MHz": 0.16}, "F": {"Vzz_1e21_V_per_m2": -1.49, "asymmetry": 0.85}}}, "ground_state": {"method": "r²SCAN+rVV10", "program": "dft", "energy_above_hull_meV_per_atom": 123, "magnetic_order": "none"}, "notes_on_the_results": {"notes": ["By Löwdin's projections, N4's p orbital along the axis of Vzz holds 1.11 electrons, and the two across it 1.50 each on average; N5's p orbital along the axis of Vzz holds 1.66 electrons, and the two across it 1.30 each on average; N8's p orbital along the axis of Vzz holds 1.11 electrons, and the two across it 1.49 each on average. These counts move charge from anions to cations, so they compare only between sites with like neighbours, and to about 0.03 electron. In our tests such counts followed large changes of a gradient, but not always those of about 10%.", "Where the asymmetry is near 1, Vzz's sign and axis say little."]}, "run_times": {"this_property": ["r²SCAN+rVV10 single point with electric field gradients (44 atoms, 90 k-points): 33 s on 16 vCPUs (Intel Xeon).", "r²SCAN+rVV10 single point (44 atoms, 90 k-points): 43 s on 16 vCPUs (Intel Xeon).", "Together these used 20 vCPU-minutes."]}}